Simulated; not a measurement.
{"formula": "C15H17NO4", "space_group": "P-1", "property": "relaxed structure and formation energy", "method": {"name": "r²SCAN+rVV10", "program": "dft", "known_error": "On molecular and organic crystals with hydrogen in our tests, none with a Hubbard U, it put 14 formation energies 0.1 eV per atom below their measured enthalpies, and made volumes 5% too small, on average. Its competing phases and elements may have used any of our builds. Put on one zero, their energies agreed within 0.13 meV per atom in nine of ten, but about one magnetic run in fifty ended in another state."}, "notes": ["The hull is built from a list of measured and predicted phases of these elements, in the same method. Most of those were relaxed by a learned potential and then loosely by DFT, which in a few left the potential's cell as it was.", "The formation energy leaves out zero-point energy, which matters with so much hydrogen, and in our tests those of compounds rich in N–H bonds lay 0.06 to 0.19 eV per atom below their measured enthalpies.", "The cohesive energy is relative to free atoms, and not to free molecules.", "An organic compound can lie far above the hull and still keep, since its bonds change only over high barriers.", "The groups are judged by their atoms' distances, and leave out bonds to metals.", "A label such as C1 counts that element's sites, in the structure's order.", "The formation energy is relative to graphite, H₂ molecules, O₂ molecules and N₂ molecules.", "Our list of phases has no other structure of this formula, so none was compared.", "In a crystal of molecules, the gap in r²SCAN+rVV10 was typically 35 to 45% narrower than by G₀W₀ in our tests."], "structure": {"cell": {"a": 8.094, "b": 8.578, "c": 10.367, "alpha": 85.43, "beta": 77.3, "gamma": 63.96}, "sites": [["C", "2i", 0.0235, 0.0125, 0.2156], ["C", "2i", 0.0307, 0.894, 0.666], ["C", "2i", 0.0494, 0.4542, 0.7644], ["C", "2i", 0.1072, 0.0239, 0.8271], ["C", "2i", 0.1066, 0.1452, 0.3852], ["C", "2i", 0.1502, 0.522, 0.2285], ["C", "2i", 0.2143, 0.8358, 0.593], ["C", "2i", 0.2619, 0.459, 0.0911], ["C", "2i", 0.2758, 0.5729, 0.9902], ["C", "2i", 0.288, 0.9727, 0.7522], ["C", "2i", 0.3434, 0.8771, 0.6346], ["C", "2i", 0.3504, 0.2819, 0.0608], ["C", "2i", 0.3734, 0.5129, 0.863], ["C", "2i", 0.45, 0.2193, 0.934], ["C", "2i", 0.4591, 0.3355, 0.8338], ["H", "2i", 0.0481, 0.5717, 0.7989], ["H", "2i", 0.0691, 0.0937, 0.9198], ["H", "2i", 0.1198, 0.3489, 0.8276], ["H", "2i", 0.1247, 0.5298, 0.5749], ["H", "2i", 0.1439, 0.329, 0.5761], ["H", "2i", 0.1654, 0.9699, 0.1581], ["H", "2i", 0.1487, 0.6443, 0.2531], ["H", "2i", 0.2135, 0.4266, 0.3009], ["H", "2i", 0.2139, 0.7111, 0.0113], ["H", "2i", 0.2559, 0.7618, 0.5022], ["H", "2i", 0.3073, 0.3657, 0.6269], ["H", "2i", 0.3412, 0.192, 0.1388], ["H", "2i", 0.3881, 1.0038, 0.7852], ["H", "2i", 0.3845, 0.6023, 0.7853], ["H", "2i", 0.3892, 0.845, 0.3033], ["H", "2i", 0.4082, 0.1304, 0.4021], ["H", "2i", 0.4804, 0.9188, 0.088], ["O", "2i", 0.0421, 0.2646, 0.4714], ["O", "2i", 0.2811, 0.0588, 0.339], ["O", "2i", 0.4568, 0.7164, 0.2941], ["O", "2i", 0.481, 0.1785, 0.4389], ["N", "2i", 0.1663, 0.4154, 0.6275]], "relaxed_in": "r²SCAN+rVV10", "before_relaxation": {"source": "a measured one from the Crystallography Open Database", "space_group": "P-1", "cell": {"a": 8.159, "b": 8.719, "c": 10.639, "alpha": 85.71, "beta": 76.2, "gamma": 63.79}, "sites": [["C", "2i", 0.0242, 0.0186, 0.2175], ["C", "2i", 0.0325, 0.89, 0.6654], ["C", "2i", 0.0479, 0.4471, 0.7626], ["C", "2i", 0.1042, 0.0155, 0.8254], ["C", "2i", 0.1036, 0.149, 0.3847], ["C", "2i", 0.1546, 0.5212, 0.2254], ["C", "2i", 0.2163, 0.8333, 0.5943], ["C", "2i", 0.2641, 0.4569, 0.0886], ["C", "2i", 0.2784, 0.5672, 0.9895], ["C", "2i", 0.286, 0.9639, 0.7526], ["C", "2i", 0.3432, 0.8722, 0.6365], ["C", "2i", 0.3486, 0.2828, 0.0575], ["C", "2i", 0.3721, 0.5066, 0.8638], ["C", "2i", 0.444, 0.2202, 0.932], ["C", "2i", 0.4535, 0.3324, 0.8345], ["H", "2i", 0.0485, 0.5491, 0.7972], ["H", "2i", 0.067, 0.0753, 0.906], ["H", "2i", 0.1077, 0.3492, 0.816], ["H", "2i", 0.121, 0.523, 0.5816], ["H", "2i", 0.14, 0.333, 0.5767], ["H", "2i", 0.1495, 0.9802, 0.1678], ["H", "2i", 0.1586, 0.6287, 0.2447], ["H", "2i", 0.2105, 0.4354, 0.2879], ["H", "2i", 0.2225, 0.6867, 0.0086], ["H", "2i", 0.256, 0.7675, 0.5163], ["H", "2i", 0.289, 0.362, 0.6206], ["H", "2i", 0.3409, 0.2051, 0.1235], ["H", "2i", 0.3714, 0.9912, 0.7821], ["H", "2i", 0.3807, 0.5841, 0.7976], ["H", "2i", 0.401, 0.836, 0.2989], ["H", "2i", 0.414, 0.137, 0.4028], ["H", "2i", 0.4972, 0.8995, 0.0869], ["O", "2i", 0.036, 0.2692, 0.4684], ["O", "2i", 0.278, 0.0626, 0.3391], ["O", "2i", 0.4652, 0.7204, 0.2929], ["O", "2i", 0.4784, 0.1834, 0.4372], ["N", "2i", 0.1604, 0.4101, 0.6262]]}}, "values": {"formation_energy_eV_per_atom": -0.3, "energy_above_hull_meV_per_atom": 139, "cohesive_energy_eV_per_atom": 4.94, "band_gap_eV": 3.09, "gap_is_direct": false, "least_direct_gap_eV": 3.18, "density_g_per_cm3": 1.45, "volume_Å3_per_atom": 8.52, "magnetic_order": "none", "covalent_groups_of_non_metals_per_formula_unit": {"C7H5O3": 1, "C8H12NO": 1}, "dimensions_of_bonding": 0, "is_polar": false, "nearest_neighbours_Å": {"H–O": 0.99, "H–N": 1.03, "C–H": 1.08, "C–O": 1.26, "C–C": 1.39}, "neighbours": {"C1, C4, C7, C9, C10, C12, C13 and C14": "1 H at 1.08 to 1.09 Å and 2 C at 1.39 to 1.40 Å (C–C–C 119 to 121°)", "C2 and C8": "3 C at 1.39 to 1.51 Å", "C3": "2 H at 1.09 Å (107° apart), 1 N at 1.49 Å and 1 C at 1.52 Å (N–C–C 113°)", "C5": "2 O at 1.26 and 1.27 Å (123° apart) and 1 C at 1.50 Å", "C6": "2 H at 1.09 Å (108° apart) and 2 C at 1.51 and 1.52 Å (C–C–C 108°)", "C11 and C15": "1 O at 1.35 to 1.36 Å and 2 C at 1.39 to 1.40 Å", "H1, H2, H3, H6, H7, H8, H9, H10, H12, H13, H14 and H17": "1 C at 1.08 to 1.09 Å", "H4": "1 N at 1.04 Å, facing 1 O at 1.79 Å (N–H···O 155°)", "H5": "1 N at 1.04 Å, facing 1 O at 1.75 Å (N–H···O 157°)", "H11": "1 N at 1.03 Å, facing 1 O at 2.06 Å (N–H···O 157°)", "H15 and H16": "1 O at 0.99 to 1.00 Å, facing 1 O at 1.67 to 1.68 Å (O–H···O 172 to 178°)", "O1 and O2": "1 C at 1.26 to 1.27 Å", "O3 and O4": "1 H at 0.99 to 1.00 Å and 1 C at 1.35 to 1.36 Å", "N": "3 H (1 at 1.03 and 2 at 1.04 Å) and 1 C at 1.49 Å"}, "lowest_mixture_of_other_formulas": [{"formula": "C", "share_of_atoms": 0.365}, {"formula": "H2O", "space_group": "R-3", "share_of_atoms": 0.243, "formation_energy_eV_per_atom": -1.067, "structure_is_from": "the Materials Project"}, {"formula": "CH4", "space_group": "I-43m", "share_of_atoms": 0.203, "formation_energy_eV_per_atom": -0.258, "structure_is_from": "the Materials Project"}, {"formula": "NH3·H2O", "space_group": "Pbca", "share_of_atoms": 0.189, "formation_energy_eV_per_atom": -0.675}], "energy_above_that_mixture_meV_per_atom": 139}, "measured": ["Measured at 123 K: a = 8.159 Å, b = 8.719 Å, c = 10.639 Å, α = 85.71°, β = 76.20° and γ = 63.79° (Briggs et al., Acta Crystallographica B, 2012; COD 2105228). The relaxed volume is 4.3% smaller. In the measured cell, the relaxed fractional coordinates put every atom but H within 0.10 Å of its measured place, and every H within 0.24 Å. A measured place of H is often rough, above all where it was found with X-rays, which hardly see H and put it too near the atom that it is bonded to."], "notes_on_the_results": {"notes": ["DFT reaches this structure both by itself and after a learned potential has taken the relaxation's first steps. No distortion of lower symmetry was looked for, except any that an order of spins or orbitals brings, so the crystal may be unstable against one.", "The strongest bonds, judged by their lengths, form separate C₈H₁₂ON and C₇H₅O₃ groups, and the shortest contact between those is H–O at 1.67 Å. That joins two of one kind of part, and not parts of different kinds. Between atoms other than H it is O–O at 2.67 Å.", "No moments survive from a start with parallel spins.", "The band gap is indirect, from the zone-boundary point k = (0, 0, 0.5) to the zone-boundary point k = (0.5, 0, 0.5). The least direct gap lies at a point near k = (0.33, 0, 0.42). Here k is in the reciprocal axes of the conventional cell."]}, "run_times": {"relaxation_and_ground_state": ["The learned potential PET-MAD, first guess at the structure, which DFT may not use (74 atoms): 47 s on 4 vCPUs (AMD EPYC).", "r²SCAN+rVV10 single point, 2 runs (74 atoms, 18 k-points, spin-polarised): 12 to 13 s each on 16 vCPUs (AMD EPYC).", "r²SCAN+rVV10 relaxation, 4 runs (74 atoms): from 20 s (18 k-points, 2 steps) to 32 s (18 k-points, 14 steps) on 16 vCPUs, summing to 98 s.", "r²SCAN+rVV10 single point with band energies, 2 runs (74 atoms, 18 k-points): 16 s (bands at 30 k-points) and 39 s (bands at 98 k-points) on 16 vCPUs (AMD EPYC).", "Together these used 51 vCPU-minutes."]}}